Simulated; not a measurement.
{"formula": "Au2SiTe3", "space_group": "Imm2", "property": "optical response and colour of a metal", "method": {"name": "r²SCAN+rVV10", "program": "dft", "known_error": "In our tests on 21 metals, its reflectance near 633 nm missed the measured one by 4 percentage points in the median, but by 19 to 28 in copper, TiN and AuAl₂, and in an earlier test by 38 in VN."}, "notes": ["The spectrum is that of independent particles, without local fields or spin–orbit coupling. The free electrons' damping isn't calculated, but taken as 0.1 eV. The transitions between bands are smeared by 0.1 eV, and their lifetimes, which would smooth peaks and dips, are left out.", "A reflectance is a flat surface's at normal incidence, and the colour is that of its mirror reflection in daylight. They and ε are means over polarisations. The film is free-standing and has that mean ε, and the sunlight is AM1.5G. The sphere is far smaller than the wavelength, and a value for a range is a mean over photon energy.", "r²SCAN+rVV10 puts the filled d bands of Au too high, so any transitions from them begin too low, in a true metal by some tenths of an eV."], "caution": "Some of these results are doubtful; see the notes after them.", "values": {"unscreened_plasma_energy_of_free_electrons_eV": null, "polarisation_of_plasmon_and_onset": "none, as they are those of the mean ε", "lowest_plasmon_eV": null, "interband_onset_eV": null, "reflectance_percent": {"450 nm": 35, "550 nm": 35, "633 nm": 37, "650 nm": 37}, "permittivity_at_633_nm": {"ε1": 8.2, "ε2": 10}, "interband_ε2": {"0.5 eV": 30, "0.75 eV": 16, "1 eV": 8.9, "1.25 eV": 7.0, "1.5 eV": 9.0, "2 eV": 10, "3 eV": 12, "5 eV": 7.2}, "colour_CIELAB": {"L*": 66, "a*": 2, "b*": 0, "C*": 2}, "sunlight_absorbed_by_an_opaque_piece_percent": 62, "daylight_through_a_10_nm_film_percent": 41, "width_of_hyperbolic_range_eV": 0.0, "absorption_of_a_small_sphere_in_water_um2_per_um3": {"400 to 700 nm": 11, "700 to 1350 nm": 5.9}, "mean_interband_ε2_from_800_to_2500_nm": 12}, "structure": {"cell": {"a": 4.448, "b": 12.874, "c": 6.102}, "sites": [["Au", "4d", 0, 0.3382, 0], ["Si", "2a", 0, 0, 0.0298], ["Te", "2b", 0, 0.5, 0.2896], ["Te", "4d", 0, 0.164, 0.2557]], "relaxed_in": "r²SCAN+rVV10", "starting_structure": "a calculated one from the Open Quantum Materials Database"}, "ground_state": {"method": "r²SCAN+rVV10", "program": "dft", "energy_above_hull_meV_per_atom": 119, "magnetic_order": "none"}, "notes_on_the_results": {"notes": ["In this method it is a semimetal, whose few free carriers depend on how the Fermi level is smeared. Their plasma energy comes out about 1.5 eV (1.9 along a, 1.2 along b and 1.2 along c), which is too rough to count as a value, and the plasmon gets none either.", "Up to 8 eV, the mean ε₂ of the transitions between bands has a local peak of 12 at 3.1 eV. It is already over 1 at 0.3 eV, the lowest energy that is looked at, so no onset is given.", "At 633 nm, depending on the polarisation, it reflects 38% along a, 38% along b and 35% along c, a contrast of 3 points.", "Between 0.5 and 5 eV, a small sphere of it in water absorbs with its most prominent peak at 1.12 eV, where its cross-section for each volume is 6.3 μm² per μm³ and ε is −0.54 + 9.6i for the polarisation that absorbs most. By 5 eV that cross-section has risen further, to 67. The sphere's plasmon needs ε₁ near −3.5 and a small ε₂.", "From 0.38 eV to 1.13 eV, ε₁ is negative for one polarisation and positive for another, and that is the widest of several such stretches. But to count as hyperbolic it has to be larger in size than ε₂ in both, and no such range is 0.05 eV wide. Within that stretch it comes nearest at 0.84 eV, where ε is −9.4 + 19i along a, 9.7 + 9.2i along b and 5.5 + 11i along c.", "The remaining notes are on the crystal's structure and ground state.", "Another structure of this formula, one built by analogy with a form of Cu₂SiTe₃, in space group Cc, lies 47 meV per atom below the crystal."]}, "run_times": {"this_property": ["r²SCAN+rVV10 single point with independent-particle optics (6 atoms, 360 k-points, 48 empty bands, k·p interpolation between the k-points): 23 min on 4 vCPUs (AMD EPYC)."]}}